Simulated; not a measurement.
{"formula": "YGe2", "space_group": "Cmcm", "property": "surface energy and work function", "of": {"face": "(1 1 0)", "termination": "Ge, with Ge at 0.77 Å and Y at 1.34 Å beneath it as cut"}, "method": {"name": "r²SCAN on a slab", "program": "dft", "known_error": "In our r²SCAN tests, work functions were 0.2 eV too low on average and up to 0.7 (37 faces of 16 crystals), and five elements' mean surface energies within 21% of measurement; compounds' are untested."}, "notes": ["The surface stress is rough: in our test on one face of a metal, it went from 0.8 to 1.9 N/m with the mesh and the thickness.", "The cut breaks 24.1 Y–Ge (2.95 to 3.25 Å) and 12.0 Ge–Ge (2.50 to 2.79 Å) bonds per nm², for the two new faces together.", "The slab is bare and stoichiometric. A learned potential (PET-OMat) chose its cut and starting positions, from which r²SCAN relaxed it. A reconstruction may have been missed, and no other thickness was tried."], "caution": "Some of these results are doubtful; see the notes after them.", "values": {"surface_energy_J_per_m2": 1.1, "work_function_eV": 4.19, "tensile_surface_stress_averaged_over_directions_N_per_m": -0.2, "outer_atoms_move_out_from_slab_middle_A": {"Ge": -0.52}}, "structure": {"cell": {"a": 3.992, "b": 16.644, "c": 3.881}, "sites": [["Y", "4c", 0, 0.1068, 0.25], ["Ge", "4c", 0, 0.4526, 0.25], ["Ge", "4c", 0, 0.7455, 0.25]], "relaxed_in": "r²SCAN", "starting_structure": "a guess, made by putting other elements into another crystal's structure, and relaxing or resizing it with learned potentials", "slab": {"atoms": 24, "thickness_A": 15.5, "surface_cell": {"a": 3.88, "b": 8.56, "gamma": 90.0}}}, "ground_state": {"method": "r²SCAN", "program": "dft", "energy_above_hull_meV_per_atom": 33, "magnetic_order": "none"}, "notes_on_the_results": {"notes": ["Relaxing forms new Ge–Ge bonds of 2.46 Å in place of severed ones.", "It moves Ge atoms by up to 2.2 Å, so the values are of a face that has rearranged, and may no longer end as it was cut.", "Another cut of this face gives 1.27 J/m²."]}, "run_times": {"this_property": ["The learned potential PET-OMat, first guess at the structure, which DFT may not use (6 atoms): 8 s on 4 vCPUs (Intel Xeon).", "The learned potential PET-OMat, screening and relaxations of candidate slabs, 3 runs (at most 112 atoms): from 27 s (1 face) to 3.7 min (14 faces) on 16 vCPUs, summing to 4.8 min.", "r²SCAN relaxation in a fixed cell, 4 runs (cell with vacuum): from 12 s (12 atoms, 100 k-points, 4 steps) to 48 s (24 atoms, 50 k-points, 8 steps) on 16 vCPUs (AMD EPYC), summing to 2.3 min.", "r²SCAN single point, 7 runs: from 9 s (6 atoms, 1,568 k-points) to 62 s (30 atoms, 70 k-points, cell with vacuum) on 16 vCPUs, summing to 3.2 min.", "Together these used 2.8 vCPU-hours.", "These runs were for 4 cuts of its faces together."]}}